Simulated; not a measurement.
{"formula": "MnNi2Cu", "space_group": "P4/mmm", "property": "plasma frequency and Fermi velocity", "method": {"name": "r²SCAN", "program": "The DFT code and BoltzTraP2 26.3.1", "known_error": "In our tests on 28 metals, its plasma frequencies missed the measured ones by 13% in the median and were mostly too high, most of all in the magnets Fe and FeSn, at 1.7 and 2.6 times the measured."}, "notes": ["BoltzTraP2 interpolated the bands from 385 irreducible k-points. The sums over the Fermi surface are at 300 K, without spin–orbit coupling. The plasma frequency is Drude's, unscreened. All electrons are taken to have one mean free path λ, which isn't calculated. Correlations that make electrons heavier are left out.", "These are the figures of the magnetic order that is given, and can change much with that order.", "The remaining notes are on the crystal's structure and ground state.", "r²SCAN can give a metal moments that are too large, or that the real one lacks, and can choose the wrong order."], "values": {"plasma_frequency_eV": 5.61, "rms_fermi_velocity_1e5_m_per_s": 4.17, "resistivity_times_mean_free_path_1e-16_ohm_m2": 9.83, "lowest_plasma_frequency_eV": 5.41, "highest_plasma_frequency_eV": 5.71, "resistivity_times_mean_free_path_along_best_axis_1e-16_ohm_m2": 9.11, "resistivity_times_mean_free_path_along_worst_axis_1e-16_ohm_m2": 11.7, "spin_polarisation_of_current_percent": 72}, "structure": {"cell": {"a": 3.633, "c": 3.465}, "sites": [["Mn", "1a", 0, 0, 0], ["Ni", "2e", 0, 0.5, 0.5], ["Cu", "1c", 0.5, 0.5, 0]], "relaxed_in": "r²SCAN", "starting_structure": "a calculated one from the Alexandria database"}, "ground_state": {"method": "r²SCAN", "program": "dft", "energy_above_hull_meV_per_atom": 41, "magnetic_order": "ferromagnetic"}, "notes_on_the_results": {"notes": ["The plasma frequency is 5.71 eV in the ab plane and 5.41 along c, with a root mean square of 5.61.", "The resistivity times λ is 9.11 × 10⁻¹⁶ Ω m² in the ab plane and 11.7 along c, with a harmonic mean of 9.83.", "The mean plasma frequency is 5.20 eV for the majority spin and 2.11 eV for the minority spin, which add in squares. In these sums the two spins have 0.17 and 0.63 states per eV and atom, with root-mean-square velocities of 8.44 and 1.76 × 10⁵ m/s. With one relaxation time, the current's spin polarisation is 72%, in favour of the majority spin."]}, "run_times": {"this_property": ["r²SCAN single point with band energies (4 atoms, 4,394 k-points, bands at 150 k-points, spin-polarised): 36 s on 4 vCPUs (AMD EPYC).", "r²SCAN single point with band energies, 2 runs (4 atoms, 4,394 k-points, spin-polarised): 11 s (bands at 320 k-points) and 14 s (bands at 385 k-points) on 16 vCPUs (AMD EPYC).", "BoltzTraP2, band interpolation and Boltzmann transport, 2 runs (4 atoms, 13 bands): 23 s (150 irreducible k-points) and 29 s (385 irreducible k-points) on 4 vCPUs (AMD EPYC).", "Together these used 13 vCPU-minutes."]}}